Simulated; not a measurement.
{"material": "amorphous SiO₂/largely crystalline HfO₂ with an oxide layer of 75% Ti and 25% Li", "family": "dipole layers between amorphous silica and largely crystalline hafnia", "design": {"dopant": "Li", "codopant": "Ti", "share": 75}, "added_cations_1e14_per_cm2": {"Li": 1.81, "Ti": 5.44}, "method": "Learned potentials made this structure. NEP89 quenched the two films, and PET-MAD relaxed them, and then, with every mass set to 25 u, melted the middle of the stack at 5000 K, held it at 3200 K for 4.5 ps, cooled it to 1400 K in 9 ps and then to 100 K, and relaxed it. r²SCAN at 500 eV (PAW, Γ point, dipole correction) then relaxed it for up to 12 steps, towards 0.12 eV/Å. Atoms tagged 0 stayed where the potentials put them, and those tagged 2 moved as one body. The undoped stacks' and crystalline oxides' values were calculated beforehand in the DFT code, with the same PAW files. A threshold shift is the vacuum step of a blank, which is the same stack with a layer of HfO₂, less this stack's.", "check_against_measurements": "This method missed its check: for six elements, differences between mean shifts were 0.32 V off, where 0.25 was allowed and predicting no change gives 0.44. That supports a large change's direction, and not its size. The other quantities are unchecked. No measured shift was compared for Li. Measured with Ti alone, in other stacks: about +0.25 V for 1 nm of its oxide (Maeng et al., Applied Physics Letters 96, 082905, 2010).", "limits": "There is no silicon channel, gate metal or fixed charge, and the layer was put at the interface by hand. The potentials have no explicit long-range electrostatics. PET-MAD's energies favour large dipoles more than r²SCAN's do, so it probably exaggerates differences between layers. The slab's free faces can set its gap. The melt's height is fixed by an assumed volume for each oxide, which the added thickness mostly repeats.", "note": "This is one small glass. Its step scatters from glass to glass by 0.6 to 1.2 V, depending on the layer, so only the mean of many is a prediction. A state's shares are as the DFT code divides it among the atoms, and another division would give other shares.", "zero_of_the_shifts": "The blank only adds HfO₂ to HfO₂, which should shift nothing, yet its vacuum step lies 0.26 ± 0.05 V from that of the stack with no layer, for an unknown cause. So the zero of these shifts is unsure by about that much, and those from the blank were mostly more negative than the measured ones.", "threshold_shift_of_all_cells_V": {"mean": -0.454, "standard_error": 0.077, "cells": 128, "mean_from_the_stack_with_no_layer": -0.189}, "r2SCAN": {"vacuum_step_hafnia_less_silica_eV": -1.229, "slab_gap_eV": 3.124, "highest_filled_state_shares": {"O": 0.94, "Si": 0.02, "Hf": 0.02, "Ti": 0.01, "Li": 0.0}, "lowest_empty_state_shares": {"O": 0.22, "Si": 0.0, "Hf": 0.04, "Ti": 0.74, "Li": 0.0}, "threshold_shift_V": -0.667, "largest_force_left_eV_per_angstrom": 0.107, "dopants": {"Li": {"effective_coordination_number": 3.48, "oxygen_bond_angstrom": 2.004, "share_of_its_oxygens_on_Si": 0.38, "share_of_its_oxygens_on_Hf": 0.5}, "Ti": {"effective_coordination_number": 4.74, "oxygen_bond_angstrom": 1.904, "share_of_its_oxygens_on_Si": 0.26, "share_of_its_oxygens_on_Hf": 0.65}}, "Si_O_Si_bridges": 42, "oxygens_on_one_Si": 12, "O_O_bonds": 0}, "structure_from_the_learned_potentials": {"cell_angstrom": [10.5, 10.5, 29.0], "elements": "O O O O Si Si O Si Si Si Si O O Si O O O O Si O O O Si O O O Si Si O Si Si Si Si O O O O Si O O O Si O Si O O O O Si O O O O O O Si Si O Si O O O O O Si O O O O Si O O Hf O O O O O O O O O O O O O O Hf O Hf O Hf O O Hf O O O O O Hf Hf O Hf O O O O O Hf O Hf Hf Hf O Hf O Hf O Hf O O O O O O Hf Hf Hf O Hf O O O Hf Hf Hf O O O O Hf Hf O Ti O Ti Ti O O Ti Ti O O O Li Li O O O O Ti O O O", "tags": "111001101011111101001001001001000101011101111011100000110100111010100101112111121122211222112212121121212222222112221212121211122212112121121112111111111111111111111", "positions_angstrom": [[2.604, 0.606, 10.764], [9.213, 5.21, 17.67], [8.314, 6.051, 19.843], [1.158, 9.436, 7.547], [10.282, 9.322, 8.353], [2.826, 8.001, 13.998], [9.847, 4.237, 14.631], [3.871, 9.848, 6.861], [4.725, 1.036, 16.149], [7.702, 5.45, 6.812], [3.832, 0.189, 9.769], [4.048, 7.091, 10.975], [1.637, 5.604, 11.26], [6.858, 5.659, 13.086], [5.936, 2.686, 11.136], [2.925, 3.699, 14.582], [6.388, 6.367, 6.613], [1.928, 1.771, 13.126], [8.786, 3.986, 9.206], [4.925, 8.612, 6.691], [10.255, 4.611, 9.532], [4.45, 1.598, 9.182], [5.206, 7.167, 7.374], [1.6, 2.013, 15.963], [5.641, 7.363, 8.939], [8.546, 9.056, 5.773], [7.726, 8.23, 12.53], [4.771, 2.083, 7.669], [7.656, 3.997, 6.078], [1.239, 4.492, 10.141], [1.164, 9.407, 5.935], [3.706, 4.853, 8.269], [9.131, 0.048, 6.176], [4.891, 4.63, 9.421], [3.899, 6.18, 7.334], [8.282, 3.421, 10.598], [9.299, 10.493, 7.806], [5.318, 4.212, 10.947], [3.693, 1.03, 14.882], [4.129, 8.892, 13.82], [9.624, 7.906, 7.892], [9.409, 10.384, 11.052], [2.928, 7.347, 15.522], [2.536, 2.132, 14.592], [4.81, 9.61, 10.488], [0.422, 7.996, 5.527], [1.426, 2.97, 10.733], [8.998, 9.224, 12.136], [5.288, 8.032, 10.418], [3.931, 3.467, 7.437], [6.352, 2.299, 7.537], [4.395, 0.877, 6.626], [0.125, 0.099, 5.469], [2.744, 9.601, 5.676], [8.105, 0.789, 10.648], [1.549, 1.569, 11.563], [9.46, 7.758, 6.257], [5.762, 6.644, 13.748], [7.792, 2.586, 6.883], [8.871, 6.288, 6.037], [2.862, 6.56, 13.224], [7.051, 4.289, 13.965], [8.157, 6.674, 12.846], [8.246, 1.367, 5.894], [7.509, 2.198, 11.332], [8.867, 2.793, 8.095], [0.093, 0.803, 11.714], [2.251, 5.004, 8.968], [7.91, 5.144, 8.418], [3.156, 5.957, 11.759], [3.472, 9.816, 8.449], [10.238, 9.544, 9.93], [1.983, 2.592, 18.013], [0.325, 9.454, 19.806], [1.465, 9.591, 23.528], [2.975, 7.732, 18.105], [5.336, 2.529, 16.007], [1.106, 4.198, 18.834], [7.703, 5.774, 15.893], [6.708, 6.092, 23.53], [1.279, 5.816, 16.604], [3.818, 1.022, 17.575], [1.78, 7.84, 21.711], [9.523, 9.596, 23.478], [9.519, 6.1, 23.485], [6.098, 7.85, 16.924], [8.718, 2.605, 19.825], [5.56, 0.843, 23.099], [4.31, 4.35, 21.518], [8.152, 6.096, 22.009], [3.245, 9.657, 19.879], [4.437, 7.819, 19.439], [4.31, 0.843, 21.513], [7.035, 4.345, 21.715], [3.164, 5.224, 15.769], [7.034, 0.844, 21.715], [3.121, 5.95, 19.857], [4.266, 6.103, 23.476], [8.33, 7.944, 17.93], [0.378, 6.23, 19.827], [5.564, 4.344, 23.102], [4.862, 0.954, 19.422], [7.034, 7.845, 21.717], [4.667, 4.308, 19.304], [1.783, 0.843, 21.711], [9.562, 0.844, 21.524], [9.522, 2.594, 23.48], [6.709, 9.595, 23.531], [1.78, 4.347, 21.705], [2.898, 9.592, 21.995], [4.267, 9.595, 23.468], [9.686, 0.775, 19.353], [5.679, 8.255, 14.923], [0.317, 0.842, 23.106], [9.561, 4.347, 21.526], [5.559, 7.844, 23.103], [3.353, 4.285, 17.608], [0.318, 4.343, 23.106], [5.716, 10.231, 16.076], [0.315, 7.841, 23.109], [10.273, 2.317, 17.698], [1.464, 6.089, 23.529], [8.334, 9.688, 19.846], [1.464, 2.596, 23.522], [6.534, 0.977, 18.294], [5.62, 6.216, 19.233], [7.078, 9.642, 17.773], [2.9, 6.094, 21.997], [8.15, 9.594, 22.007], [4.267, 2.595, 23.467], [9.695, 4.405, 19.415], [6.708, 2.594, 23.526], [5.665, 9.367, 19.218], [5.701, 2.732, 19.844], [8.152, 2.594, 22.005], [9.599, 7.863, 19.443], [2.899, 2.596, 21.993], [3.205, 2.594, 19.72], [9.99, 7.27, 15.349], [9.562, 7.841, 21.525], [6.414, 4.286, 17.831], [1.78, 9.467, 18.475], [7.204, 6.24, 17.852], [4.309, 7.843, 21.515], [1.684, 6.099, 18.564], [1.261, 0.901, 18.831], [10.402, 0.934, 16.422], [9.516, 5.538, 15.847], [9.738, 1.165, 14.797], [7.182, 8.933, 13.886], [8.68, 2.806, 14.391], [6.361, 4.024, 15.889], [6.412, 5.23, 11.565], [5.077, 5.37, 15.843], [0.582, 7.769, 17.947], [10.445, 9.915, 13.632], [7.152, 2.66, 18.547], [1.371, 8.672, 14.117], [7.94, 2.052, 12.86], [9.057, 0.066, 17.492], [1.055, 9.789, 16.52], [1.015, 7.864, 15.986], [6.654, 8.128, 11.298], [7.894, 2.827, 15.941], [3.946, 4.522, 11.794]]}, "structure_after_r2SCAN": {"cell_angstrom": [10.5, 10.5, 29.0], "elements": "O O O O Si Si O Si Si Si Si O O Si O O O O Si O O O Si O O O Si Si O Si Si Si Si O O O O Si O O O Si O Si O O O O Si O O O O O O Si Si O Si O O O O O Si O O O O Si O O Hf O O O O O O O O O O O O O O Hf O Hf O Hf O O Hf O O O O O Hf Hf O Hf O O O O O Hf O Hf Hf Hf O Hf O Hf O Hf O O O O O O Hf Hf Hf O Hf O O O Hf Hf Hf O O O O Hf Hf O Ti O Ti Ti O O Ti Ti O O O Li Li O O O O Ti O O O", "tags": "111001101011111101001001001001000101011101111011100000110100111010100101112111121122211222112212121121212222222112221212121211122212112121121112111111111111111111111", "positions_angstrom": [[2.585, 0.621, 10.745], [9.039, 5.598, 17.394], [8.249, 6.474, 19.615], [1.158, 9.436, 7.547], [10.282, 9.322, 8.353], [2.868, 8.224, 13.86], [9.66, 4.652, 14.471], [3.871, 9.848, 6.861], [4.685, 1.306, 16.002], [7.702, 5.45, 6.812], [3.824, 0.197, 9.762], [4.039, 7.148, 10.967], [1.688, 5.596, 11.287], [6.87, 5.767, 12.841], [5.925, 2.717, 11.095], [2.904, 3.946, 14.357], [6.388, 6.367, 6.613], [1.85, 1.894, 13.054], [8.786, 3.986, 9.206], [4.925, 8.612, 6.691], [10.244, 4.651, 9.543], [4.45, 1.598, 9.182], [5.206, 7.167, 7.374], [1.584, 2.366, 15.814], [5.641, 7.363, 8.939], [8.546, 9.056, 5.773], [7.709, 8.306, 12.547], [4.771, 2.083, 7.669], [7.656, 3.997, 6.078], [1.235, 4.531, 10.136], [1.164, 9.407, 5.935], [3.706, 4.853, 8.269], [9.131, 0.048, 6.176], [4.888, 4.644, 9.39], [3.899, 6.18, 7.334], [8.321, 3.404, 10.598], [9.299, 10.493, 7.806], [5.348, 4.246, 10.892], [3.663, 1.267, 14.733], [4.284, 8.924, 13.748], [9.624, 7.906, 7.892], [9.373, 10.408, 11.043], [2.856, 7.695, 15.424], [2.519, 2.384, 14.449], [4.807, 9.637, 10.487], [0.422, 7.996, 5.527], [1.424, 2.99, 10.655], [8.958, 9.328, 12.19], [5.304, 8.068, 10.41], [3.931, 3.467, 7.437], [6.352, 2.299, 7.537], [4.395, 0.877, 6.626], [0.125, 0.099, 5.469], [2.744, 9.601, 5.676], [8.061, 0.815, 10.678], [1.525, 1.611, 11.496], [9.46, 7.758, 6.257], [5.693, 6.717, 13.338], [7.792, 2.586, 6.883], [8.871, 6.288, 6.037], [2.858, 6.656, 13.25], [6.978, 4.496, 13.862], [8.202, 6.738, 12.755], [8.246, 1.367, 5.894], [7.486, 2.232, 11.338], [8.867, 2.793, 8.095], [0.07, 0.847, 11.664], [2.251, 5.004, 8.968], [7.91, 5.144, 8.418], [3.196, 6.006, 11.786], [3.472, 9.816, 8.449], [10.188, 9.539, 9.935], [1.897, 3.043, 17.816], [0.267, 9.885, 19.587], [1.396, 10.027, 23.303], [2.868, 8.154, 17.919], [5.239, 2.848, 15.833], [1.028, 4.642, 18.634], [7.406, 6.428, 15.692], [6.639, 6.529, 23.306], [1.227, 6.206, 16.431], [3.766, 1.342, 17.408], [1.711, 8.277, 21.486], [9.454, 10.032, 23.254], [9.45, 6.536, 23.261], [5.743, 8.142, 17.134], [8.642, 3.052, 19.603], [5.491, 1.28, 22.875], [4.241, 4.787, 21.293], [8.083, 6.533, 21.784], [3.183, 10.076, 19.643], [4.439, 8.238, 19.135], [4.241, 1.28, 21.288], [6.966, 4.782, 21.49], [3.007, 5.536, 15.508], [6.965, 1.281, 21.49], [3.037, 6.366, 19.613], [4.197, 6.539, 23.251], [8.204, 8.351, 17.707], [0.271, 6.672, 19.593], [5.495, 4.781, 22.878], [4.806, 1.356, 19.242], [6.965, 8.281, 21.493], [4.543, 4.714, 19.126], [1.714, 1.28, 21.486], [9.493, 1.281, 21.3], [9.453, 3.031, 23.255], [6.64, 10.031, 23.306], [1.711, 4.783, 21.48], [2.829, 10.029, 21.77], [4.198, 10.032, 23.243], [9.606, 1.207, 19.156], [5.65, 7.963, 14.911], [0.248, 1.279, 22.881], [9.492, 4.783, 21.301], [5.49, 8.28, 22.879], [3.292, 4.626, 17.333], [0.249, 4.78, 22.882], [5.708, 10.545, 15.999], [0.246, 8.278, 22.884], [10.196, 2.784, 17.489], [1.395, 6.526, 23.304], [8.28, 10.11, 19.637], [1.396, 3.033, 23.297], [6.504, 1.409, 18.139], [5.564, 6.554, 19.257], [6.972, 10.066, 17.622], [2.831, 6.531, 21.773], [8.081, 10.031, 21.782], [4.198, 3.032, 23.242], [9.625, 4.838, 19.173], [6.639, 3.031, 23.302], [5.627, 9.848, 19.15], [5.609, 3.169, 19.64], [8.083, 3.031, 21.781], [9.522, 8.326, 19.21], [2.83, 3.032, 21.768], [3.098, 3.016, 19.512], [9.917, 7.665, 15.135], [9.493, 8.278, 21.3], [6.22, 4.736, 17.601], [1.722, 9.896, 18.253], [7.07, 6.636, 17.816], [4.24, 8.279, 21.29], [1.602, 6.56, 18.35], [1.154, 1.313, 18.549], [10.362, 1.337, 16.297], [9.209, 6.022, 15.586], [9.685, 1.617, 14.693], [7.142, 8.844, 13.966], [8.563, 3.164, 14.336], [6.194, 4.352, 15.73], [6.535, 5.247, 11.341], [4.924, 5.892, 15.557], [0.484, 8.2, 17.707], [10.587, 10.29, 13.523], [7.056, 3.111, 18.352], [1.44, 8.948, 13.844], [7.864, 2.206, 12.882], [9.002, 0.476, 17.316], [1.002, 10.161, 16.256], [0.963, 8.237, 15.784], [6.693, 8.215, 11.256], [7.776, 3.315, 15.916], [4.046, 4.608, 11.817]]}, "run_times": ["melt and quench of 2 cells with the learned potential PET-MAD, 64 runs (165 atoms): 2,270 to 5,485 s each on 4 vCPUs (AMD EPYC, Intel Xeon).", "r²SCAN relaxation, 128 runs (165 atoms): 124 to 843 s each on 16 vCPUs (AMD EPYC, Intel Xeon).", "HSE06 single point, 4 runs (165 atoms): 485 to 1,230 s each on 16 vCPUs (AMD EPYC, Intel Xeon)."]}